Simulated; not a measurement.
{"step": "COOH* → CO* + OH*", "face": "IrSi(011)", "about": "Part of a network of reactions for the thermal atomic layer deposition of IrSi on itself. The slab was cut from the crystal at rev-vdW-DF2's lattice (a = 5.556, b = 3.295, c = 6.265 Å), and is 7.4 Å thick, with its lowest 50% of atoms held and Si outermost. In rev-vdW-DF2 it had the lowest surface energy, by only 1 to 3%, of 38 endings of 9 low-index faces that aren't polar, each in its smallest cell, at chemical potentials midway between those of the film's equilibria with its two neighbouring solids. In rev-vdW-DF2's tests of this slab with Cl, CO and an adatom, a finer k-mesh than the energies' moved an energy of adsorption by up to 0.03 eV (1.6%), and more held layers by 0.07 eV (4.1%), where the percentages are of those energies' mean size.", "method": "Plane-wave PAW DFT in our DFT code. rev-vdW-DF2 made the structures and vibrations, from starts that learned potentials proposed, and r²SCAN+rVV10, optB88-vdW and RPBE are single points on those structures. optB88-vdW is close kin to rev-vdW-DF2, so their agreement shows little, and RPBE has no dispersion, so it binds large fragments too weakly. A star marks what is adsorbed. Each fragment is alone in its cell on a clean face, where a film that grows is crowded and rough. Energies are electronic, with no zero-point energy unless they say so. The slab is Ir48Si48, with its lowest 48 atoms held, in a cell of 1.57 nm² by 22.5 Å, with a dipole correction. Its k-mesh is 2×2 shifted for structures and 2×2 shifted for energies, which are extrapolated from a Gaussian smearing of 0.2 eV. Each energy had a search for lower electronic states. rev-vdW-DF2's also tested for a magnet, and the other methods have spin only where it found one. Wavenumbers are with the slab held still, so by the reduced mass the stretch of a bond to one of its atoms is too low, by up to about half where that atom is much the lighter. Reactants and products are each at their lowest found, and apart, from runs that aren't among those timed here. Atoms count as bonded within 1.22 times the sum of their covalent radii plus 0.1 Å, and hollows of different stacking aren't told apart.", "search": "The learned potential PET-MAD began 18 scans and 40 guesses with the bonds half made, and refined the lowest, which it also tried at 24 other places. Another learned potential climbed from 32 copies of the lowest tops. DFT tried 1 of the lowest paths, and a lower one may exist. Moves between sites and conformers are taken to be faster than the step. One calculator jumped between all these structures, which is the likely cause of any warning on its trajectory's energy.", "known_errors": ["Against 15 barriers of small molecules on Ru, Rh, Ir and NiAl, derived from measurements (three are those of functionals that match molecular beams, one of them RPBE), the mean absolute error was 0.41 eV (46% of the mean size) in rev-vdW-DF2, 0.50 (55%) in r²SCAN+rVV10, 0.35 (39%) in optB88-vdW and 0.16 (18%) in RPBE. On average rev-vdW-DF2 put the 7 from the gas 0.56 eV (77%) too low, the 5 splittings on the surface 0.29 eV (31%) too low and the 3 recombinations 0.28 eV (22%) too high. In rev-vdW-DF2, 29 differences between them of over 0.2 eV (0.87 on average) were 58% off, and 86% had the right sign. So rev-vdW-DF2 missed our pass mark (0.2 eV and 25%, with differences under 50% off and 85% right in sign). RPBE met it. Trends between faces are barely tested. No measured case had a halogen, a precursor or a large ligand, or was on Mo or a silicide.", "A random 162 steps were searched again on PET-MAD alone, about three times as hard and from another seed. In rev-vdW-DF2 its top was over 0.1 eV lower (about 14% of a typical barrier) in 24, and that much higher in 11. Only 10 of the lower ones were converged saddles that lead to the products, and those were at most 0.5 eV lower.", "As a test of the program alone, VASP made r²SCAN+rVV10 single points on the same structures for 1099 steps of smaller fragments without spin. Its barriers differed from our DFT code's by a mean 0.004 eV (0.6% of their mean size), and by at most 0.03."], "outcome": "The top is a saddle that was converged on DFT's forces, with a negative curvature along its mode. DFT relaxations from its two sides gave the structures before and after it. Those could stop at 0.05 eV/Å, so either may be a shelf and no true minimum. The saddle's mode hardly changes the reacting C–O distance, so it's mainly another motion, such as a turn, a slide or an approach to the slab.", "top_above_the_reactants_eV": {"rev-vdW-DF2": 0.99, "r²SCAN+rVV10": 1.14, "optB88-vdW": 0.93, "RPBE": 0.93, "range": "0.21 eV, 21% of their mean size (0.21 eV without RPBE)"}, "reaction_energy_eV": {"rev-vdW-DF2": -0.77, "r²SCAN+rVV10": -0.72, "optB88-vdW": -0.86, "RPBE": -0.92, "range": "0.20 eV, 24% of their mean size (0.14 eV without RPBE)", "signs": "agree"}, "rates": {"about": "By transition-state theory, at kT/h over the highest in free energy of the top and the two sides, with no tunnelling, diffusion or count of equivalent paths. Where two fragments meet, a constant is per site, and is to be multiplied by both coverages. The adsorbate's atoms vibrate harmonically on a rigid slab, with imaginary modes and those under 50 cm⁻¹ raised to that, which understates the entropy of what is loosely bound.", "°C": [200, 300, 400], "forward": {"rev-vdW-DF2_zero_point_change_to_the_top_eV": -0.04, "rev-vdW-DF2_prefactor_over_the_top_at_300_°C_per_s": "2.2e+13", "log10_rate_constant_per_s": {"rev-vdW-DF2": [3.1, 5.0, 6.2], "r²SCAN+rVV10": [1.6, 3.7, 5.1], "optB88-vdW": [3.7, 5.5, 6.7], "RPBE": [3.7, 5.4, 6.7], "range": [2.1, 1.8, 1.6], "range_without_RPBE": [2.1, 1.8, 1.6]}}, "backward": {"rev-vdW-DF2_zero_point_change_to_the_top_eV": 0.06, "rev-vdW-DF2_prefactor_over_the_top_at_300_°C_per_s": "2.2e+12", "log10_rate_constant_per_s": {"rev-vdW-DF2": [-6.9, -3.6, -1.3], "r²SCAN+rVV10": [-7.9, -4.4, -2.0], "optB88-vdW": [-7.3, -3.9, -1.5], "RPBE": [-7.9, -4.4, -2.0], "range": [1.0, 0.8, 0.7], "range_without_RPBE": [1.0, 0.8, 0.7]}}}, "in_rev-vdW-DF2": {"apart": {"COOH*": "O to 1 Si; C to 1 Ir and 1 Si", "CO*": "C to 2 Ir", "OH*": "O to 1 Si"}, "along_the_path": {"before": {"eV_against_the_top_on_the_structures_mesh": -0.46, "parting_C2–O3_Å": 1.32, "bonded": "O to 1 Si; C to 1 Ir and 1 Si"}, "top": {"eV_against_the_top_on_the_structures_mesh": 0.0, "parting_C2–O3_Å": 1.38, "bonded": "C to 1 Ir"}, "after": {"eV_against_the_top_on_the_structures_mesh": -1.82, "parting_C2–O3_Å": 2.86, "bonded": "C to 1 Ir; O to 1 Si"}}, "at_the_top": {"bonds_to_the_slab_Å": {"C2–Ir(s)": [2.04]}, "own_bonds_Å": {"O1–C2": 1.22, "C2–O3": 1.38, "O3–H4": 0.98}, "bader_charge_e": -0.32, "bader_charges_e": {"O1": -1.15, "C2": 1.33, "O3": -1.06, "H4": 0.56}, "work_function_eV": {"clean": 4.95, "with_it": 4.87}, "d_band_centre_of_the_bonded_atoms_when_clean_eV": -2.08, "largest_move_of_a_slab_atom_Å": 0.25, "wavenumbers_cm-1": "56i 61 68 276 301 506 641 660 984 1240 1616 3517", "structure_Å": "O1 0.00 0.00 2.13; C2 -0.27 -0.95 1.41; O3 -0.32 -2.21 1.94; H4 -0.08 -2.12 2.89; Ir(s) -0.70 -0.81 -0.59"}}, "run_times": ["a search for a fragment's poses with the learned potential PET-MAD (100 atoms): 620 s on 16 vCPUs (AMD EPYC).", "a search for a step's saddles with the learned potential PET-MAD (100 atoms): 1,903 s on 16 vCPUs (Intel Xeon).", "rev-vdW-DF2 search for a saddle and its ends in our DFT code, with the learned potential PET-MAD choosing the steps (100 atoms): 562 s on 16 vCPUs (AMD EPYC).", "rev-vdW-DF2 relaxation of a slab in our DFT code (96 atoms): 55 s on 16 vCPUs (AMD EPYC).", "rev-vdW-DF2 single point on a slab in our DFT code, with a search for lower electronic states, 3 runs (96 to 100 atoms): 24 to 382 s each on 16 vCPUs (AMD EPYC).", "r²SCAN+rVV10 single point on a slab in our DFT code, with a search for lower electronic states, 2 runs (96 to 100 atoms): 126 to 309 s each on 16 vCPUs (AMD EPYC).", "optB88-vdW single point on a slab in our DFT code, with a search for lower electronic states, 2 runs (96 to 100 atoms): 24 to 35 s each on 16 vCPUs (AMD EPYC).", "RPBE single point on a slab in our DFT code, with a search for lower electronic states, 2 runs (96 to 100 atoms): 22 to 35 s each on 16 vCPUs (AMD EPYC).", "searches for saddles and their ends with a learned potential, and not DFT (100 atoms): 34 s on one shared H100.", "rev-vdW-DF2 force constants of an adsorbate by finite differences in our DFT code (100 atoms): 942 s on 16 vCPUs (Intel Xeon)."]}